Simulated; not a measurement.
{"formula": "Ta2NbSi6", "space_group": "C222", "property": "Bader charges", "method": {"name": "r²SCAN, with Bader's analysis of the density", "program": "our DFT code", "known_error": "In our tests on over 100 crystals, our DFT code's and VASP's mean charges of an element differed by 0.01 e in the median, and by about 0.3 e at most, in perchlorates, where our DFT code's match a calculation with all the electrons."}, "notes": ["A Bader charge is not an oxidation state: in a salt it's usually smaller, and in an alloy it also counts how the atoms share the space.", "Our own script averages the atoms' charges, and gives any maximum of the density on a bond between two like atoms of a non-metal or metalloid to those atoms.", "Electrons between the atoms, as in an electride, count as an atom's unless the density has a maximum there.", "The values leave out spin–orbit coupling."], "values": {"mean_charges_e": {"Ta": 0.95, "Nb": 0.9, "Si": -0.47}, "mean_basin_volumes_Å3": {"Ta": 13.9, "Nb": 13.5, "Si": 14.8}}, "structure": {"cell": {"a": 4.782, "b": 8.284, "c": 6.568}, "sites": [["Ta", "4k", 0.25, 0.25, 0.6655], ["Nb", "2a", 0, 0, 0], ["Si", "4g", 0, 0.3414, 0], ["Si", "8l", 0.238, 0.4212, 0.333]], "relaxed_in": "r²SCAN", "starting_structure": "a calculated one from the Alexandria database"}, "ground_state": {"method": "r²SCAN", "program": "our DFT code", "energy_above_hull_meV_per_atom": 0, "magnetic_order": "none"}, "run_times": {"this_property": ["Our DFT code, r²SCAN single point with Bader charges (9 atoms, 756 k-points): 43 s on 4 vCPUs (AMD EPYC)."]}}